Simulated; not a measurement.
{"formula": "Sc3Mg2Zr", "space_group": "P4/mmm", "property": "Bader charges", "method": {"name": "r²SCAN, with Bader's analysis of the density", "program": "our DFT code", "known_error": "In our tests on over 100 crystals, our DFT code's and VASP's mean charges of an element differed by 0.01 e in the median, and by about 0.3 e at most, in perchlorates, where our DFT code's match a calculation with all the electrons."}, "notes": ["Sites are numbered by element in the order of the structure's list, and are given only where an element's atoms differ by 0.05 e or more.", "A Bader charge is not an oxidation state: in a salt it's usually smaller, and in an alloy it also counts how the atoms share the space.", "Our own script averages the atoms' charges, and gives any maximum of the density on a bond between two like atoms of a non-metal or metalloid to those atoms.", "Electrons between the atoms, as in an electride, count as an atom's unless the density has a maximum there."], "structure": {"cell": {"a": 3.28, "c": 13.208}, "sites": [["Sc", "1a", 0, 0, 0], ["Sc", "2g", 0, 0, 0.3356], ["Mg", "2h", 0.5, 0.5, 0.1648], ["Zr", "1d", 0.5, 0.5, 0.5]], "relaxed_in": "r²SCAN", "starting_structure": "a calculated one from the Alexandria database"}, "values": {"mean_charges_e": {"Sc": 0.9, "Mg": -0.66, "Zr": -1.37}, "charges_of_unlike_sites_e": {"Sc1": 0.77, "Sc2": 0.97}, "mean_basin_volumes_Å3": {"Sc": 17.6, "Mg": 27.2, "Zr": 34.8}}, "ground_state": {"method": "r²SCAN", "program": "our DFT code", "energy_above_hull_meV_per_atom": 10, "magnetic_order": "none"}, "run_times": {"this_property": ["Our DFT code, r²SCAN single point with Bader charges (6 atoms, 676 k-points): 21 s on 4 vCPUs (AMD EPYC)."]}}